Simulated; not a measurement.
{"property": "migration barrier of a dopant or an impurity", "host": "ZrSiO4", "host_structure": "zircon-type", "guest": "Ti", "defect": "interstitial Ti", "charge": 4, "unpaired_electrons": 0, "choice_of_charge": "A rough first look in r²SCAN tried the charges +4, +3 and +2. This one was taken as the lowest of those over part of the gap. It needn't be the stable one at a given Fermi level.", "definition": "The highest point of the lowest path that was found on which the guest can travel without end in at least one direction, counted from the defect's lowest form (a form is a relaxed local minimum), at a fixed charge and spin. As for diffusion in equilibrium, the path needn't pass through that form, though a guest that starts there has to get out of it first. The guest may take a host atom's site while that atom stays beside it (within 3.3 Å for the lowest form, unless the path has a lower one, and about 4.7 Å on the way, or 0.3 Å more in the larger cell). It leaves out the energy to form the defect, and any trapping at others.", "method": "Plane-wave PAW DFT in our DFT code, on the host's r²SCAN lattice, with the supercell fixed and all atoms free. Forms were relaxed from many starts and joined by climbing-image elastic bands, in r²SCAN at 420 eV, in 96 sites with one mean-value k-point. The search then went on from its low forms and hops in 324 sites with the Γ point. In all it took 145 relaxations and 110 bands in r²SCAN. r²SCAN's barrier is from single points on the deciding structures, at 520 eV with one mean-value k-point. HSE06's adds to each of those the change from r²SCAN to HSE06 in the 96-site cell, where both relaxed the forms and the bands. HSE06 had no search of its own. The barrier has no spin polarisation. Single points at 420 eV, with the searches' k-points, then tested the lowest form and the highest saddle against r²SCAN's triplet and, if that lay under 2.5 eV above, against a start with opposite spins. Warnings about magnetism can come from those. A charged cell has a uniform background, and no correction, which would nearly cancel in a barrier. There is no zero-point, thermal, spin–orbit or added dispersion term.", "known_errors": "Against measured barriers of interstitials, r²SCAN missed 13 in covalent semiconductors, mostly silicon, by 0.11 eV on average (at worst 0.75 too low); 5 of H, Li and He in TiO₂, SnO₂ and In₂O₃ by 0.42 eV on average (at worst 1.15 too low); and 10 loosely measured ones, most in nitrides, by 0.43 eV on average (at worst 1.15 too low). HSE06 did about as well. None was of a halogen or in HfO₂, ZrO₂ or Al₂O₃, and a measured barrier can include trapping or be along a harder direction. The search can miss a lower form or path. A second one, with other random starts and twice the effort, moved 3 of 97 barriers by over 0.1 eV. VASP, on the same structures, came within 0.02 eV of 18 r²SCAN barriers of closed-shell defects in hosts with a gap, on average, and 0.11 at worst.", "doubts": ["Some of these results are doubtful; see the notes after them."], "migration_barrier_eV": {"r2SCAN": 0.59, "HSE06": 1.18}, "r2SCAN_barrier_is_for_travel": "along [0 0 1]", "directions": {"about": "These are r²SCAN's as relaxed, and those by extent count from form A. Directions and planes are in the conventional cell, and stand for their equivalents, which together may span more dimensions than one path does. All but the lowest had a lighter search, and so are upper bounds.", "r2SCAN_barriers_by_extent_of_travel_eV": {"along [0 0 1]": 0.6, "in all three dimensions": 1.38}}, "path": {"about": "Structures and energies here are r²SCAN's as relaxed, before the final single points, and energies count from form A. A letter stands for all of a form's copies by symmetry, and a hop may be taken either way. Up to five of the lowest forms are listed, with those on the path. Other atoms than those named may lie well off their sites.", "forms": {"A": {"r2SCAN_energy_eV": 0.0, "is": "Ti between the sites. Nearest to the guest are 6 O at 1.89 to 1.99 Å."}, "B": {"r2SCAN_energy_eV": 0.02, "is": "Ti between the sites. Nearest to the guest are 6 O at 1.73 to 2.11 Å."}, "C": {"r2SCAN_energy_eV": 0.52, "is": "Ti between the sites. Nearest to the guest are 5 O at 1.72 to 2.06 Å."}, "D": {"r2SCAN_energy_eV": 0.54, "is": "Ti between the sites, with a displaced Si atom 3.0 Å from it. Nearest to the guest are 2 O at 1.73 to 1.75 Å and 3 O at 1.98 to 2.15 Å."}, "E": {"r2SCAN_energy_eV": 0.57, "is": "Ti between the sites. Nearest to the guest are 4 O at 1.73 to 1.93 Å."}}, "hops": [{"hop": 1, "between": ["A", "A"], "largest_moves": "Ti by 1.5 Å", "r2SCAN_energies_along_it_eV": [0.0, 0.35, 0.6, 0.34, 0.0], "is_the_highest": true}], "a_sequence_of_hops_that_repeats": [1], "at_the_highest_saddle": "Nearest to the guest are 4 O at 1.84 to 1.90 Å and 2 O at 2.24 Å.", "in_HSE06": "Its value is from another path than this one, which comes close in r²SCAN."}, "r2SCAN_as_relaxed_by_sites_in_the_supercell_eV": {"96": 0.62, "324": 0.59, "96, for the larger cell's form and saddle": 0.62}, "structures": {"about": "The cells are the host's r²SCAN ones. The atoms are those within 4.5 Å of the guest, in Å from it, as r²SCAN relaxed them. The saddle needn't lie beside the lowest form.", "space_group": "I4_1/amd (141)", "conventional_cell_ang": [[6.624, 0.0, 0.0], [0.0, 6.624, 0.0], [0.0, 0.0, 5.988]], "supercell_ang": [[-9.935, 9.935, 8.982], [9.935, -9.935, 8.982], [9.935, 9.935, -8.982]], "lowest_form": ["Ti 0.00 0.00 0.00", "O 1.83 -0.33 0.29", "O -1.84 -0.33 -0.30", "O -0.43 1.53 1.13", "O 0.42 1.53 -1.13", "O -0.36 -1.34 1.43", "O 0.35 -1.34 -1.43", "Si 1.83 -1.67 -0.75", "Si -1.83 -1.67 0.74", "Zr 1.93 1.98 0.86", "Zr -1.93 1.98 -0.86", "O 1.70 0.57 2.63", "O -1.70 0.57 -2.63", "Si -1.69 1.72 2.24", "Si 1.68 1.72 -2.25", "Zr 1.77 -1.61 2.33", "O 1.79 -2.79 0.37", "Zr -1.77 -1.61 -2.33", "O -1.80 -2.79 -0.38", "O -2.87 1.81 1.13", "O 2.87 1.81 -1.14", "O -1.69 0.50 3.29", "O 1.68 0.49 -3.29", "O -2.88 -1.61 1.91", "O 2.88 -1.61 -1.92", "O 1.61 3.89 0.31", "O -1.62 3.89 -0.32", "O 1.69 3.01 2.69", "O -1.69 3.01 -2.69", "O 0.43 -1.53 4.10", "O -0.43 -1.53 -4.10", "O 3.85 1.80 1.20", "O -3.85 1.80 -1.21", "O 3.78 -1.52 1.84", "Si 1.67 1.75 3.76", "O -3.78 -1.53 -1.84", "Si -1.67 1.75 -3.76"], "highest_saddle": ["Ti 0.00 0.00 0.00", "O -0.53 1.70 -0.48", "O 1.69 -0.53 0.48", "O -1.64 -0.42 0.87", "O -0.42 -1.64 -0.87", "O 1.37 0.41 -1.72", "O 0.41 1.37 1.72", "Si -1.85 -1.85 0.00", "Zr 1.95 1.95 0.00", "Si -1.85 1.67 -1.55", "Si 1.67 -1.85 1.55", "O -1.72 0.36 -2.47", "O 0.36 -1.72 2.47", "Zr 1.78 -1.88 -1.59", "Zr -1.88 1.78 1.59", "O -2.96 1.69 -0.39", "O 1.69 -2.96 0.39", "O -2.93 -1.78 -1.14", "O -1.78 -2.93 1.14", "Si 1.55 1.58 -2.94", "Si 1.58 1.55 2.94", "O 0.40 -1.70 -3.36", "O -1.70 0.40 3.36", "O 1.68 2.84 -1.91", "O 2.84 1.68 1.91", "Zr -1.76 -1.71 -3.09", "Zr -1.71 -1.76 3.09", "O 3.81 1.59 -0.46", "O 1.59 3.81 0.46", "O -1.68 3.74 1.08", "O 3.74 -1.68 -1.08", "O -1.76 2.86 -2.61", "O 2.86 -1.76 2.61", "O 0.34 1.60 -4.01", "O 1.60 0.34 4.01"]}, "notes_on_the_results": {"doubts": ["In r²SCAN a form with the displaced host atom further from the guest, or the host further rearranged, lies up to 0.6 eV below the lowest compact form. It isn't the zero of r²SCAN's barrier, which therefore may be too low by that much, or the defect may break up before it travels.", "The two barriers count from different forms, which explains most of their difference. HSE06's is for another path, which passes through a form with a displaced Si atom 3.5 Å from the guest, and so counts from there. In r²SCAN that form lies 0.56 eV below form A. In HSE06 the printed path's top is only 0.08 eV higher, and that path's own barrier, from form A, is 0.66 eV."]}, "warnings_in_any_run_including_those_set_aside": {"cutoff_below_recommended": "The cutoff of 420 eV is below the recommended 500 eV.", "changed_orbitals": "An atom's p, d or f electrons moved to other orbitals or atoms between two SCF runs.", "neb_end_point": "The first end point is at least 0.037 eV higher than another geometry on the same side of the energy maximum, so the barrier from this end point is underestimated.", "lost_moment": "An atom or the cell lost its initial magnetic moment."}, "run_times": ["a first look at one charge, with several r²SCAN relaxations side by side, in our DFT code (97 atoms): 470 s on 16 vCPUs (AMD EPYC).", "a stretch of the search, which is many r²SCAN relaxations and elastic bands, in our DFT code, 4 runs (97 to 325 atoms): 1,289 to 6,274 s each on 16 vCPUs (AMD EPYC).", "r²SCAN single point, in our DFT code, 2 runs (97 atoms): 17 to 18 s each on 16 vCPUs (AMD EPYC).", "r²SCAN single point, at the higher cutoff and on the finer mesh, in our DFT code, 6 runs (325 atoms): 100 to 236 s each on 16 vCPUs (AMD EPYC, Intel Xeon).", "relaxations in r²SCAN and then in HSE06, in our DFT code, 3 runs (97 atoms): 72 to 102 s each on 16 vCPUs (AMD EPYC, Intel Xeon).", "elastic bands in r²SCAN and then in HSE06, with their ends' relaxations, in our DFT code, 3 runs (97 atoms): 335 to 455 s each on 16 vCPUs (AMD EPYC).", "HSE06 single point, in our DFT code (97 atoms): 46 s on 16 vCPUs (AMD EPYC).", "r²SCAN single points that test a closed shell against spin-polarised states, in our DFT code, 3 runs (97 to 325 atoms): 50 to 317 s each on 16 vCPUs (AMD EPYC, Intel Xeon)."]}